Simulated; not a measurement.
{"formula": "TiAsO4", "space_group": "Cm", "property": "spin–orbit splittings at the band edges", "method": {"name": "r²SCAN with spin–orbit coupling", "program": "dft", "known_error": "In our tests on 11 semiconductors with no atom heavier than tellurium, r²SCAN's split-off energies were typically 5% under the measured ones (in Carrier and Wei, arXiv:cond-mat/0403409), while its gaps are usually too narrow, and its spin splittings have had only one test against measurement (Sakano et al., arXiv:1205.3005)."}, "notes": ["The bands, and so the gap, were made self-consistent with spin–orbit coupling, with no atom moved.", "Coordinates of k are in the reciprocal axes of the conventional cell.", "The remaining notes are on the crystal's structure and ground state.", "In our tests on oxides, the gap in r²SCAN with a U missed measured ones by 0.5 eV on average, and was about as often too wide as too narrow."], "values": {"r²SCAN_gap_without_the_coupling_eV": 3.06, "r²SCAN_gap_with_the_coupling_eV": 3.06, "valence_top_at": "zone-boundary point k = (0, 0, 0.5)", "conduction_bottom_at": "near k = (0, 0.25, 0)", "valence_spin_splitting_meV": 0, "valence_spin_splitting_coefficient_α_eV_Å": "under 0.05", "conduction_spin_splitting_meV": 3}, "structure": {"cell": {"a": 8.285, "b": 6.363, "c": 6.348, "beta": 110.56}, "sites": [["Ti", "2a", 0, 0, 0], ["Ti", "2a", 0.4617, 0, 0.175], ["As", "2a", 0.5403, 0, 0.7558], ["As", "2a", 0.9125, 0, 0.4255], ["O", "2a", 0.0339, 0, 0.699], ["O", "2a", 0.2392, 0, 0.1412], ["O", "2a", 0.7039, 0, 0.3878], ["O", "2a", 0.76, 0, 0.8801], ["O", "4b", 0.476, 0.3082, 0.2851], ["O", "4b", 0.4909, 0.1842, 0.9408]], "relaxed_in": "r²SCAN+U (U = 1.4 eV on Ti)", "starting_structure": "a calculated one from the Alexandria database"}, "ground_state": {"method": "r²SCAN+U", "program": "dft", "energy_above_hull_meV_per_atom": 64, "magnetic_order": "none"}, "notes_on_the_results": {"notes": ["Without the coupling, neither edge is a threefold level that lies clear of the other bands, so no split-off energy is given.", "Spins at the valence edge: the band's two branches lie within 1 meV of each other. Near the zone-boundary point k = (0, 0, 0.5) they have no splitting that is linear in k, or one with a coefficient under 0.05 eV Å.", "Spins at the conduction edge: the band's two branches lie 3.5 meV apart. The edge is a valley away from the k-points at which time reversal makes them meet, so it has no linear coefficient."]}, "run_times": {"this_property": ["r²SCAN single point, 2 runs (12 atoms): 10 s (60 k-points) and 24 s (245 k-points) on 4 vCPUs (AMD EPYC).", "r²SCAN single point with band energies (12 atoms, 60 k-points, bands at 116 k-points): 11 s on 16 vCPUs (AMD EPYC).", "r²SCAN single point with band energies (12 atoms, 60 k-points, bands at 34 k-points): 14 s on 4 vCPUs (AMD EPYC).", "r²SCAN+SOC single point with band energies (12 atoms, 60 k-points, with a search for the band edges over many further k-points): 30 s on 16 vCPUs (AMD EPYC).", "Together these used 14 vCPU-minutes."]}}